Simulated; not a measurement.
{"formula": "MnCrSbF6", "space_group": "C2/c", "property": "altermagnetism and spin splitting", "method": {"name": "r²SCAN+U (U = 1.7 eV on Mn and 1 eV on Cr)", "program": "dft", "known_error": "Its classing of a given order agreed with a second analysis for all 137 antiferromagnets in our tests, so it is as sure as the calculated order and structure."}, "notes": ["The values leave out spin–orbit coupling.", "The remaining notes are on the crystal's structure and ground state.", "In our tests on five chlorides and bromides, the gap in r²SCAN with a U was up to 1.5 eV too narrow. We have tested no fluoride, whose gap may be several eV too narrow.", "r²SCAN+U can choose the wrong magnetic order, or give one to a crystal that really has none.", "With a U, an order of the d orbitals can distort a crystal far more than it really does."], "caution": "The crystal's structure or ground state is in some doubt; see the notes after the results.", "values": {"is_altermagnet": false, "largest_spin_moment_within_a_sphere_μB": 4.22}, "structure": {"cell": {"a": 6.054, "b": 9.086, "c": 10.884, "beta": 101.6}, "sites": [["Mn", "4e", 0, 0.3408, 0.25], ["Cr", "4e", 0, 0.6807, 0.25], ["Sb", "4a", 0, 0, 0], ["F", "8f", 0.0865, 0.4794, 0.6512], ["F", "8f", 0.1024, 0.1837, 0.1323], ["F", "8f", 0.1389, 0.1649, 0.654]], "relaxed_in": "r²SCAN+U (U = 1.7 eV on Mn and 1 eV on Cr)", "starting_structure": "a calculated one from the Alexandria database"}, "ground_state": {"method": "r²SCAN+U", "program": "dft", "energy_above_hull_meV_per_atom": 306, "magnetic_order": "antiferromagnetic"}, "notes_on_the_results": {"notes": ["In the calculated order, spins are parallel out to 3.09 Å, and opposed in half of the Cr–Mn pairs at 3.36 Å. The real crystal's pattern can be another.", "It isn't an altermagnet, since a translation takes one spin's atoms to the other's, which makes the two spins' bands the same at every k-point. None of the orders that were searched is one.", "The remaining notes are on the crystal's structure and ground state.", "The crystal's relaxation began in space group P-31c with 18 atoms in the primitive cell, and didn't keep that symmetry.", "Started from a learned potential's guess instead, DFT relaxes the crystal into another form, with space group C2/c and 16.65 Å³ per atom, which is 9 meV per atom lower.", "Another structure of this formula, one from Alexandria in space group C2/c too but with its atoms arranged differently, lies 9 meV per atom below the crystal."]}}